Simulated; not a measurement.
{"formula": "FePdAl2", "space_group": "P4/mmm", "property": "altermagnetism and spin splitting", "method": {"name": "r²SCAN", "program": "dft", "known_error": "Its classing of a given order agreed with a second analysis for all 137 antiferromagnets in our tests, so it is as sure as the calculated order and structure."}, "notes": ["In the calculated order, spins are opposed in all of the Fe–Fe pairs at 2.94 Å and in none at 4.15 Å. The real crystal's pattern can be another.", "The remaining notes are on the crystal's structure and ground state.", "r²SCAN puts the magnetic metals Cr, Fe and Co too low in energy beside many of their compounds, so one that has been made can seem unstable, most of all where that element is among its competing phases.", "r²SCAN can give a metal moments that are too large, or that the real one lacks, and can choose the wrong order."], "caution": "The crystal's structure or ground state is in some doubt; see the notes after the results.", "values": {"is_altermagnet": false, "largest_spin_moment_within_a_sphere_μB": 1.38}, "structure": {"cell": {"a": 2.936, "c": 6.029}, "sites": [["Fe", "1a", 0, 0, 0], ["Pd", "1b", 0, 0, 0.5], ["Al", "2h", 0.5, 0.5, 0.2244]], "relaxed_in": "r²SCAN", "starting_structure": "a calculated one from the Open Quantum Materials Database"}, "ground_state": {"method": "r²SCAN", "program": "dft", "energy_above_hull_meV_per_atom": 10, "magnetic_order": "antiferromagnetic"}, "notes_on_the_results": {"notes": ["It isn't an altermagnet, since a translation takes one spin's atoms to the other's, which makes the two spins' bands the same at every k-point. None of the orders that were searched is one.", "The remaining notes are on the crystal's structure and ground state.", "Learned potentials relaxed some other structures of this formula and put them higher, and DFT didn't calculate them, so one may still be lower."]}}